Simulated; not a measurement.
{"formula": "BaCa2IrO5", "space_group": "Immm", "property": "magnetic ground state among collinear orders", "method": {"name": "r²SCAN", "program": "dft", "known_error": "On oxides and halides that come out as metals without a U in our tests, it told rightly whether a magnet has a net moment or is an antiferromagnet in 25 of 44, and gave moments to 32 of 38 that have no magnetic order. Its competing phases and elements may have used any of our builds. Put on one zero, their energies agreed within 0.13 meV per atom in nine of ten, but about one magnetic run in fifty ended in another state."}, "notes": ["The values leave out spin–orbit coupling."], "structure": {"cell": {"a": 3.791, "b": 5.825, "c": 11.329}, "sites": [["Ba", "2a", 0, 0, 0], ["Ca", "4j", 0.5, 0, 0.2851], ["Ir", "2c", 0.5, 0.5, 0], ["O", "2d", 0.5, 0, 0.5], ["O", "8l", 0, 0.2341, 0.364]], "relaxed_in": "r²SCAN", "starting_structure": "a calculated one from the Alexandria database"}, "values": {"magnetic_order": "none", "kind_of_order_is_decided_in_this_method": true, "net_moment_μB_per_formula_unit": 0.0}, "ground_state": {"method": "r²SCAN", "program": "dft", "energy_above_hull_meV_per_atom": 52}, "notes_on_the_results": {"notes": ["Weak moments appear on a coarse mesh of k-points, but the finest leaves only a net 0.10 μB in its cell of 9 atoms, which counts as a trace.", "Spin–orbit coupling takes the ground state's density of states at the Fermi level from 0.21 to 0.26 per eV per atom."]}}